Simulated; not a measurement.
{"formula": "KBaSbO4", "space_group": "I4mm", "property": "spin–orbit splittings at the band edges", "method": {"name": "r²SCAN with spin–orbit coupling", "program": "dft", "known_error": "In our tests on 11 semiconductors with no atom heavier than tellurium, r²SCAN's split-off energies were typically 5% under the measured ones (in Carrier and Wei, arXiv:cond-mat/0403409), while its gaps are usually too narrow, and its spin splittings have had only one test against measurement (Sakano et al., arXiv:1205.3005)."}, "notes": ["The bands, and so the gap, were made self-consistent with spin–orbit coupling, with no atom moved.", "Coordinates of k are in the reciprocal axes of the conventional cell.", "The remaining notes are on the crystal's structure and ground state.", "The gap in r²SCAN is typically 20 to 30% too narrow, by our tests."], "values": {"r²SCAN_gap_without_the_coupling_eV": 2.81, "r²SCAN_gap_with_the_coupling_eV": 2.81, "valence_top_at": "zone-boundary point k = (0.5, 0.5, 0)", "conduction_bottom_at": "Γ", "valence_spin_splitting_meV": 0, "valence_spin_splitting_coefficient_α_eV_Å": "under 0.05", "conduction_spin_splitting_meV": 0, "conduction_spin_splitting_coefficient_α_eV_Å": 0.06}, "structure": {"cell": {"a": 4.058, "c": 13.243}, "sites": [["K", "2a", 0, 0, 0], ["Ba", "2a", 0, 0, 0.3024], ["Sb", "2a", 0, 0, 0.6442], ["O", "2a", 0, 0, 0.4995], ["O", "2a", 0, 0, 0.7931], ["O", "4b", 0, 0.5, 0.1535]], "relaxed_in": "r²SCAN", "starting_structure": "a guess, made by putting other elements into another crystal's structure, and relaxing or resizing it with learned potentials"}, "ground_state": {"method": "r²SCAN", "program": "dft", "energy_above_hull_meV_per_atom": 0, "magnetic_order": "none"}, "notes_on_the_results": {"notes": ["Without the coupling, the valence edge at the zone-boundary point k = (0.5, 0.5, 0) has three levels within 256 meV. With it, the second pair of levels there lies 183 meV lower than the first, and the third 256 meV lower. The closest fit to one threefold level has a split-off energy of 17 meV. That doesn't count as a value, since unrelated levels can fit so small an energy by chance.", "Without the coupling, the conduction edge isn't a threefold level that lies clear of the other bands, so it gets no split-off energy.", "Spins at the valence edge: the band's two branches lie within 1 meV of each other. Near the zone-boundary point k = (0.5, 0.5, 0) they have no splitting that is linear in k, or one with a coefficient under 0.05 eV Å. The fit gives about 0.034, which is too small to be resolved here.", "Spins at the conduction edge: the band's two branches lie within 1 meV of each other. Near Γ they part by 2αk, with a linear coefficient α of 0.06 eV Å across [0 0 1] and next to nothing along it. The spins circle round the point at right angles to k, in Rashba's pattern. Their component along any one axis makes up at most 50% of their squared length, with each direction of k weighted by its splitting squared. Rashba's pattern makes up 100% of the spins' squared length, with the same weights."]}, "run_times": {"this_property": ["r²SCAN+SOC single point with band energies (7 atoms, 100 k-points, with a search for the band edges over many further k-points): 17 s on 16 vCPUs (AMD EPYC)."]}}